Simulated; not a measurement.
{"formula": "KSb", "space_group": "P2_1/c", "property": "point defect", "of": {"defect": "C on Sb's site", "site": ["Sb", "4e", 0.3207, 0.5995, 0.2869]}, "method": {"name": "r²SCAN+rVV10 supercell at one k-point, searched from several starting structures in PBEsol, corrected for its size, and set against HSE06's band edges", "program": "VASP 6.6.1, with our DFT code for the band edges and the permittivity, and pydefect 0.10.1 for the correction", "known_error": "Twenty-four acceptors' levels were 0.26 eV from measured ones on average, and mostly too deep; formation energies were 0.5 eV off for Schottky and Frenkel pairs, nearly all in halides, and a like calculation of neutral oxygen vacancies was 0.8 eV off."}, "notes": ["Only the nearest neighbours are listed, so longer bonds may be left out.", "The remaining notes are on the crystal's structure and ground state.", "Without spin–orbit coupling, a narrow gap in r²SCAN+rVV10 of a compound of Sb, Te, Hg or Tl can be too wide as well as too narrow."], "caution": "Some of these results are doubtful; see the notes after them.", "values": {"host_band_gap_eV": 1.23, "stable_charges": [1, 0, -1], "transition_levels": [{"charges": "+1/0", "above_valence_band_eV": 0.27, "below_conduction_band_eV": 0.96}, {"charges": "0/-1", "above_valence_band_eV": 0.98, "below_conduction_band_eV": 0.25}], "formation_energy_with_fermi_level_at_valence_band_top_eV": {"+1": 3.43, "0": 3.7, "-1": 4.68}, "formation_energy_with_fermi_level_in_mid_gap_eV": 3.7, "growth_for_these_energies": {"favours_the_defect": "most", "chemical_potentials_from_elements_at_0_K_eV": {"C": 0.0, "Sb": -0.53}, "in_equilibrium_with": ["elemental C", "solid K₅Sb₄ from the Materials Project"]}, "unpaired_electrons": {"+1": 0, "0": 1, "-1": 0}, "capture_of_a_carrier": {"charge_before": -1, "captures": "hole", "zero_phonon_line_eV": 0.98, "relaxation_energy_eV": 0.31, "mean_phonon_energy_meV": 9, "huang_rhys_factor": 33.3, "classical_barrier_to_nonradiative_capture_eV": 0.35, "emission_peak_if_radiative_eV": 0.67, "emission_width_at_300_K_eV": 0.3}}, "structure": {"cell": {"a": 7.149, "b": 6.932, "c": 13.352, "beta": 115.02}, "sites": [["K", "4e", 0.2205, 0.0992, 0.3313], ["K", "4e", 0.2403, 0.6675, 0.5325], ["Sb", "4e", 0.3175, 0.1677, 0.6217], ["Sb", "4e", 0.3207, 0.5995, 0.2869]], "relaxed_in": "r²SCAN+rVV10", "starting_structure": "a measured one from the Crystallography Open Database"}, "ground_state": {"method": "r²SCAN+rVV10", "program": "our DFT code", "energy_above_hull_meV_per_atom": 0, "magnetic_order": "none"}, "notes_on_the_results": {"notes": ["Charges from +1 to −1 were calculated, in a supercell of 48 atoms whose images lie 10.0 Å apart. There, at one mean-value k-point, away from Γ, VASP relaxed ten defect structures with PBEsol, and then, with r²SCAN+rVV10, the best at each charge that the defect held. A relaxation stops, often at its first step in the second functional, once it is predicted to gain under 4 meV more in the first or 8 meV in the second, and that gain is counted. One that runs out of steps may have up to 50 meV left. The size correction (after Kumagai and Oba) uses a static permittivity of 8.4 to 12.5 by axis. Of two sites it is on the one that is lowest at a charge of −1, by 0.23 eV in PBEsol. Its other charges were started only there, and on another site its levels may differ.", "Aligned by the mean electrostatic potential, HSE06's valence-band top lies 0.18 eV below r²SCAN+rVV10's, and its conduction-band bottom 0.12 eV above r²SCAN+rVV10's, whose gap is 0.93 eV with the supercell's settings. These values leave out spin–orbit coupling, which narrows the ground state's gap by 0.03 eV. Unless it is said below, a deep level stays put while those edges move, so its depth changes by that edge's shift.", "At a charge of −1, it has 2 Sb at 2.16 to 2.19 Å, where Sb had 2 Sb at 2.86 Å. At a charge of 0, with one unpaired electron and 57% of the atoms' spin on one C, it has 2 Sb at 2.14 to 2.17 Å, where Sb had 2 Sb at 2.86 Å, and lies 0.5 Å off the site, and one Sb atom has moved 0.8 Å towards the defect's site. At a charge of +1, it has 2 Sb at 2.06 to 2.12 Å, where Sb had 2 Sb at 2.86 Å, and lies 0.9 Å off the site, and one Sb atom has moved 1.0 Å towards the defect's site.", "At a charge of −1 the defect can capture a hole from the valence-band top, which frees 0.98 eV. The atoms then move, by 5.0 amu^½ Å in mass-weighted distance, and give 0.31 eV to phonons, so the emission peaks at 0.67 eV. Of that relaxation, 0.06 eV is the correction for the cell's size, mostly for the ions' polarisation beyond it. The motion and its forces are only those within the cell. By the forces that set off that motion, the phonons' mean energy is 9 meV, and so the Huang–Rhys factor is 33. That makes the band 0.13 eV wide at half its height in the cold, and 0.30 eV at 300 K. The two states' parabolas cross 0.35 eV up, which is the classical barrier to capture without light. Any error in HSE06's gap passes into these energies. Stiff modes rule the phonons' mean energy, so the Huang–Rhys factor is a lower bound. In our tests in GaN, this method's emission peaks were 0.15 to 0.9 eV too low.", "The remaining notes are on the crystal's structure and ground state.", "Learned potentials relaxed some other structures of this formula and put them higher, and DFT didn't calculate them, so one may still be lower."]}, "run_times": {"this_property": ["Our DFT code, r²SCAN single point (16 atoms, 18 k-points): 23 s on 4 vCPUs (Intel Xeon).", "Our DFT code, r²SCAN single point (16 atoms, 72 k-points): 11 s on 16 vCPUs (AMD EPYC).", "Our DFT code, r²SCAN single point with band energies, 3 runs (16 atoms, 48 k-points): from 7 s (bands at 33 k-points) to 18 s (bands at 91 k-points) on 16 vCPUs (AMD EPYC), summing to 34 s.", "Our DFT code, HSE06 single point with band energies (16 atoms, 24 k-points, bands at 4 k-points): 3.6 min on 32 vCPUs (AMD EPYC).", "Our DFT code, r²SCAN single point with band energies (16 atoms, 36 k-points, bands at 4 k-points): 18 s on 4 vCPUs (AMD EPYC).", "Our DFT code, r²SCAN DFPT Γ-point phonons, permittivity and Born charges with their ground state (16 atoms, 48 k-points, further k-points of its own for the field's response): 3.0 min on 16 vCPUs (AMD EPYC).", "pydefect, finite-size charge corrections, 10 runs: 2 to 3 s each on 4 vCPUs (AMD EPYC), summing to 24 s.", "Its runs, timed or not, include those on the perfect crystal, and any on an element, but not those behind its hull of competing phases."]}}